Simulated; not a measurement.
{"formula": "K2CaNb2O7", "space_group": "I4/mmm", "property": "band gap", "method": {"name": "HSE06, without phonons or spin–orbit coupling, but for the values that name the coupling", "program": "dft", "known_error": "In our tests on 25 oxides of early transition metals to which it gave 2 to 4 eV, HSE06 missed the measured gap, mostly an edge of absorption, by 0.4 eV on average, and was usually too wide."}, "notes": ["Coordinates of k are in the reciprocal axes of the conventional cell."], "values": {"band_gap_eV": 2.89, "gap_type": "indirect", "valence_top_at": "zone-boundary point k = (0.5, 0.5, 0)", "conduction_bottom_at": "Γ", "least_direct_gap_eV": 3.47, "least_direct_gap_at": "Γ", "band_gap_with_spin_orbit_eV": 2.89}, "structure": {"cell": {"a": 3.968, "c": 21.575}, "sites": [["K", "4e", 0, 0, 0.1919], ["Ca", "2a", 0, 0, 0], ["Nb", "4e", 0, 0, 0.4045], ["O", "2b", 0, 0, 0.5], ["O", "4e", 0, 0, 0.3187], ["O", "8g", 0, 0.5, 0.0855]], "relaxed_in": "r²SCAN", "starting_structure": "a calculated one from the Alexandria database"}, "ground_state": {"method": "r²SCAN", "program": "dft", "energy_above_hull_meV_per_atom": 13, "band_gap_eV": 1.93, "magnetic_order": "none"}, "notes_on_the_results": {"notes": ["Spin–orbit coupling doesn't change the gap in r²SCAN on this structure, and so is taken not to change HSE06's."]}, "run_times": {"this_property": ["HSE06 single point with band energies (12 atoms, 64 k-points, bands at 3 k-points): 25 s on 16 vCPUs (Intel Xeon).", "r²SCAN+SOC single point with band energies (12 atoms, 64 k-points, with a search for the band edges over many further k-points): 7 s on 16 vCPUs (AMD EPYC).", "Together these used 8.5 vCPU-minutes.", "Of these, the runs added for a study of the band edges with spin–orbit coupling (methods run: r²SCAN+SOC) used 1.9 vCPU-minutes.", "A calculation may also rest on runs that weren't added for it."]}}